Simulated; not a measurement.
{"formula": "BaYCu2O5", "space_group": "P4/mmm", "property": "band gap", "method": {"name": "HSE06, without phonons or spin–orbit coupling", "program": "dft", "known_error": "In our tests on nine magnetic oxides of copper, HSE06's gap was always wider than the measured one, by 1.4 eV on average."}, "notes": ["Whether the gap is direct is judged in the zone of the magnetic cell, which is twice as large as the crystal's primitive cell and folds its bands.", "HSE06 can hold up moments and open a false gap in a compound of more than divalent copper that is really a metal.", "The remaining notes are on the crystal's structure and ground state.", "Without a U, r²SCAN can turn an insulating oxide or halide with moments into a metal.", "r²SCAN can give a metal moments that are too large, or that the real one lacks, and can choose the wrong order."], "caution": "The crystal's structure or ground state is in some doubt; see the notes after the results.", "structure": {"cell": {"a": 3.86, "c": 7.473}, "sites": [["Ba", "1a", 0, 0, 0], ["Y", "1b", 0, 0, 0.5], ["Cu", "2h", 0.5, 0.5, 0.2682], ["O", "1c", 0.5, 0.5, 0], ["O", "4i", 0, 0.5, 0.3111]], "relaxed_in": "r²SCAN", "starting_structure": "a calculated one from the Alexandria database"}, "values": {"band_gap_eV": 1.07, "gap_type": "indirect", "least_direct_gap_eV": 1.5, "sizes_of_the_largest_moments_within_atomic_spheres_μB": {"Cu": 0.8, "O": 0.38}}, "ground_state": {"method": "r²SCAN", "program": "dft", "energy_above_hull_meV_per_atom": 23, "band_gap_eV": 0.0, "magnetic_order": "antiferromagnetic"}, "notes_on_the_results": {"notes": ["The structure was relaxed as a metal's, since r²SCAN leaves it no gap.", "The remaining notes are on the crystal's structure and ground state.", "The Cu ions lie on a symmetry axis and, by a rough count from the net moment, may have their d level partly filled, and no run started from a Jahn–Teller distortion that alternates from ion to ion. So r²SCAN could have missed a gap that needs such a distortion, or an order of the orbitals or charges."]}, "run_times": {"this_property": ["HSE06 single point with band energies, 2 runs (18 atoms, 75 k-points, spin-polarised): 75 s (bands at 6 k-points) and 77 s (bands at 5 k-points) on 16 vCPUs (AMD EPYC)."]}}